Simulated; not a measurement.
{"formula": "CdSb", "space_group": "Pbca", "property": "the elastic constants, and the bulk, shear and Young's moduli", "method": {"name": "small strains, starting from the crystal as relaxed in r²SCAN", "program": "VASP 6.6.1", "run_in": "r²SCAN", "as_run": ["VASP strained the relaxed crystal, in r²SCAN."], "in_general": "The cell is strained slightly along each independent direction, its atoms are relaxed, and the elastic constants are read from the stresses, in the ground state's own method and magnetic order. The moduli are Hill's means for a dense polycrystal at 0 K. They say how a perfect crystal gives at first, and nothing of when it yields or breaks. Our DFT code, VASP or ABINIT gives the forces and stresses, and our own scripts fit the constants to them. Outside our DFT code they also relax the atoms, and they correct VASP's stress for its cutoff."}, "notes": ["VASP strained the relaxed crystal, in r²SCAN."], "structure": {"cell": {"a": 6.556, "b": 8.31, "c": 8.647}, "sites": [["Cd", "8c", 0.0465, 0.1193, 0.1336], ["Sb", "8c", 0.1383, 0.5746, 0.8973]], "relaxed_in": "r²SCAN", "starting_structure": "a measured one from the Crystallography Open Database"}, "values": {"bulk_modulus_in_GPa": 46, "shear_modulus_in_GPa": 22, "Young's_modulus_in_GPa": 56}, "notes_on_the_results": {"notes": ["Elastic constants in GPa (atoms relaxed under strains of about 1%, x along a and y in the plane of a and b): C₁₁ = 68.2, C₁₂ = 34.6, C₁₃ = 29.6, C₂₂ = 82.7, C₂₃ = 30.8, C₃₃ = 74.3, C₄₄ = 15.1, C₅₅ = 28.9, C₆₆ = 23.5.", "A polycrystal, by Hill's mean: bulk modulus 45.9 GPa, shear modulus 21.7 GPa, Young's modulus 56.1 GPa, Poisson's ratio 0.30."]}, "run_times": {"this_calculation": ["The learned potential PET-OMat, finite-difference Hessian to precondition DFT's relaxation, 7 runs (16 atoms): 6 to 10 s each on 4 vCPUs (AMD EPYC), summing to 60 s.", "VASP, r²SCAN relaxation in a fixed cell for the elastic constants, 7 runs (16 atoms, 441 k-points): from 36 min (3 steps) to 83 min (4 steps) on 32 vCPUs (AMD EPYC), summing to 8.0 h.", "VASP, r²SCAN single point for the elastic constants (16 atoms, 441 k-points): 15 min on 16 vCPUs (AMD EPYC).", "Together these used 260 vCPU-hours."]}}